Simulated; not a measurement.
{"formula": "Ba2GeTe2F2", "space_group": "P-4m2", "property": "piezoelectric response", "method": {"name": "r²SCAN+rVV10, from the Berry phases and stresses of strained cells, the Born charges and the vibrations at Γ, at 0 K, with the response to a field in r²SCAN", "program": "dft", "known_error": "In our tests of r²SCAN on three crystals like wurtzite, d₃₃ was 2 to 20% from the measured one, and a soft crystal's coefficients, or those whose electrons' and atoms' parts largely cancel, can be much further off."}, "notes": ["The coefficients are the independent ones of one domain, in Voigt's notation, with x along a and y in the plane of a and b. e is for a held strain, and d for a free crystal. Both change sign in the inverted crystal.", "The values leave out spin–orbit coupling.", "The remaining notes are on the crystal's structure and ground state.", "Without spin–orbit coupling, a narrow gap in r²SCAN+rVV10 of a compound of Sb, Te, Hg or Tl can be too wide as well as too narrow.", "With spin–orbit coupling a gap in r²SCAN+rVV10 is usually too narrow, so it needn't be nearer the real one than the gap without."], "structure": {"cell": {"a": 4.481, "c": 10.038}, "sites": [["Ba", "2g", 0, 0.5, 0.3584], ["Ge", "1a", 0, 0, 0], ["Te", "2g", 0, 0.5, 0.8158], ["F", "1c", 0.5, 0.5, 0.5], ["F", "1d", 0, 0, 0.5]], "relaxed_in": "r²SCAN+rVV10", "starting_structure": "a calculated one from the Open Quantum Materials Database"}, "values": {"largest_longitudinal_e_C_per_m2": null, "largest_longitudinal_d_pC_per_N": null, "largest_shear_d_pC_per_N": null, "size_of_hydrostatic_d_pC_per_N": null, "largest_longitudinal_g_mV_m_per_N": null, "largest_thickness_coupling_k2_percent": null, "largest_shear_thickness_coupling_k2_percent": null, "largest_clamped_film_e31f_C_per_m2": null, "largest_harvesting_figure_GPa": null, "e_C_per_m2": null, "d_pC_per_N": null}, "ground_state": {"method": "r²SCAN+rVV10", "program": "dft", "energy_above_hull_meV_per_atom": 97, "magnetic_order": "none"}, "notes_on_the_results": {"notes": ["No reliable coefficients were found. With the atoms free, the lowest eigenvalue of the elastic constants, which counts a shear's constant twice, is −87.5 GPa, and still −73.3 GPa with the vibrations and strains stiffened by their likely error, so in this method the structure is mechanically unstable. The lowest eigenvalue belongs to the strain ε₄, with x along a and y in the plane of a and b. What the strained cells gave in r²SCAN+rVV10 follows. Those numbers are for a cell that is held in this shape, and don't count as results. Elastic constants, with the atoms free and no field: C₁₁ = 67.5, C₁₂ = 30.3, C₁₃ = 36.4, C₃₃ = 47.4, C₄₄ = −43.7 and C₆₆ = 16.8 GPa. Piezoelectric stress coefficients, with x along a and y in the plane of a and b: e₁₅ = −1.78 and e₃₁ = −0.20 C/m²."]}, "run_times": {"this_property": ["r²SCAN+rVV10 finite-difference Γ-point phonons with their ground state (7 atoms, 100 k-points): 68 s on 16 vCPUs (Intel Xeon).", "r²SCAN DFPT permittivity and Born charges with their ground state (7 atoms, 100 k-points, further k-points of its own for the field's response): 20 s on 16 vCPUs (Intel Xeon).", "r²SCAN+rVV10 single point with Berry-phase polarisation, 5 runs (7 atoms, 256 k-points): 10 to 18 s each on 4 vCPUs (AMD EPYC), summing to 65 s.", "Together these used 28 vCPU-minutes."]}}